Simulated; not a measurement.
{"formula": "In(SeO3)F", "space_group": "P-1", "property": "lattice thermal conductivity", "of": {"temperature_K": 600}, "method": {"name": "the phonons' Boltzmann equation with three-phonon, four-phonon and isotope scattering, and wave-like tunnelling between branches, on forces from r²SCAN", "program": "The DFT code, phono3py 4.13 and FourPhonon 1.3, with our own scripts for the force constants", "known_error": "In our tests near 300 K, some in PBEsol, crystals that were too anharmonic for this method or had imaginary modes came out at 0.3 to 4 times the measured value."}, "notes": ["The crystal is taken as perfectly ordered, and any mixing of its elements on one kind of site, as in a solid solution, would usually lower the conductivity, and greatly if their masses differ widely.", "Wavevectors q are in the reciprocal axes of the conventional cell.", "The remaining notes are on the crystal's structure and ground state.", "The gap in r²SCAN is typically 20 to 30% too narrow, by our tests."], "caution": "Some of these results are doubtful; see the notes after them.", "structure": {"cell": {"a": 4.195, "b": 6.478, "c": 6.551, "alpha": 100.99, "beta": 100.52, "gamma": 90.28}, "sites": [["In", "2i", 0.0713, 0.1767, 0.2428], ["Se", "2i", 0.2013, 0.3326, 0.7885], ["O", "2i", 0.0172, 0.8438, 0.108], ["O", "2i", 0.1057, 0.5113, 0.2806], ["O", "2i", 0.2349, 0.1703, 0.5622], ["F", "2i", 0.4359, 0.8059, 0.7904]], "relaxed_in": "r²SCAN", "starting_structure": "a calculated one from the Open Quantum Materials Database"}, "values": {"conductivity_W_per_m_K": null}, "ground_state": {"method": "r²SCAN", "program": "dft", "energy_above_hull_meV_per_atom": 0, "magnetic_order": "none"}, "notes_on_the_results": {"notes": ["The conductivity isn't settled, since at 600 K the calculated widths of its phonons are on average 8.8% of their frequencies, and we trust this perturbation theory only up to 8%. Without four-phonon scattering, whose calculated rates are unsure once they are so high, the mean width would be 5.4%. The fitted force constants give no imaginary phonon.", "The solution itself came to 1.46 W/(m K), as a mean over directions. That and the figures below may be far off, and count as no values. In our tests, crystals that were too anharmonic mostly came out at 0.4 to 0.9 times their measured conductivities, but CuI at 4 times. The force constants were fitted to the forces in 142 randomly displaced supercells, with Born charges found by perturbation theory with r²SCAN.", "By direction, the solution came to 1.45 W/(m K) along a, 1.56 along b and 1.49 along c, and its principal values are 1.20, 1.52 and 1.66. The lowest lies 39° from the normal to a and b.", "The heat capacity is 2.69 MJ/(m³ K). In displacements as large as classical thermal motion's, the cubic forces are 23% of the harmonic ones. The strongest bonds set that figure, which says little of a loosely held atom. Over all the modes, most of which carry little heat, the phonons' widths are on average 8.8% of their frequencies, and would be 5.4% without four-phonon scattering. Four-phonon collisions make 30% of the scattering of those that carry the heat.", "Half of the heat is carried by phonons below 50 cm⁻¹, and nine tenths below 261, in a spectrum that reaches 903 and whose widest gap runs from 538 to 583. Half is carried by free paths of over 5.8 nm, in modes that hold 1.2% of the heat capacity. Half is carried by phonons that are faster than 2.2 km/s, and half by those that live longer than 2.1 ps. These medians follow whichever modes still carry the heat, so more scattering can raise them.", "By frequency, in steps of 100 cm⁻¹ from zero, the shares of the heat are 73, 15, 4, 1, 1, 1 and 3%, with 2% above 700. By branch, counted from the lowest at each wavevector, the first 6 carry 24, 27, 15, 3, 3 and 3%, and the other 30 together 24%.", "These are the 8 modes with the largest shares of the heat on this mesh of 637 wavevectors, each with its number of equivalent wavevectors, its frequency, speed and lifetime, and their joint share: branch 1 at q = (0, 1/7, 0), ×2, 15 cm⁻¹, 2.1 km/s, 32 ps, 2.1%; branch 1 at q = (1/13, 0, 0), ×2, 10 cm⁻¹, 1.9 km/s, 50 ps, 2.0%; branch 2 at q = (1/13, 0, 0), ×2, 13 cm⁻¹, 2.2 km/s, 32 ps, 1.8%; branch 3 at q = (1/13, 0, 0), ×2, 32 cm⁻¹, 4.9 km/s, 6.1 ps, 1.7%; branch 2 at q = (0, 1/7, 0), ×2, 18 cm⁻¹, 2.3 km/s, 20 ps, 1.7%; branch 2 at q = (0, 0, 1/7), ×2, 17 cm⁻¹, 2.1 km/s, 21 ps, 1.4%; branch 3 at q = (0, 0, 1/7), ×2, 37 cm⁻¹, 5.0 km/s, 3.8 ps, 1.3%; branch 3 at q = (1/13, 0, −1/7), ×2, 41 cm⁻¹, 4.5 km/s, 4.4 ps, 1.2%. The modes nearest Γ also stand for the longer waves that the mesh misses, so their shares, and those of the lowest frequencies, depend on the mesh. The four-phonon rates are sampled at random, so the lifetime and share of a mode that is scattered mostly that way can be far off.", "It would be 38% higher without four-phonon scattering, the same with one isotope of each element, and the same by relaxation times. Tunnelling between modes gives 32% of it, or 0.46 W/(m K), which is left out of the shares of the heat above. Our own correction for the longest sound waves, which phono3py's mesh samples poorly, gives 8% of the conductivity. In grains of 100 nm, whose walls scatter every phonon, it is 1.35 W/(m K), or 92% as much. That includes 0.46 W/(m K) of tunnelling, which was calculated again with the walls' scattering added to the modes' widths. Of the heat in those grains, tunnelling aside, half is carried below 55 cm⁻¹ and nine tenths below 301, and the lowest three branches carry 63%. With tunnelling, the conductivity within such a grain is 1.32 W/(m K) along a, 1.43 along b and 1.41 along c. Tunnelling isn't calculated again for the mean values without four-phonon scattering and with one isotope of each element, but is held at 0.46 W/(m K).", "By the fitted force constants, the lowest optical mode at Γ is 68 cm⁻¹, with 78% of its kinetic energy on In; and the lowest mode of the waves that double the cell, at q = (0, 0, 1/2), is 33 cm⁻¹, with 54% of its kinetic energy on In, 23% on Se and 13% on O. Under 40 cm⁻¹ the fit can be off by tens of cm⁻¹, and can hide a weak instability. A mode can be low because its atoms are heavy, so these shares needn't show which atom is held most loosely.", "At 600 K its phonons are strongly damped. Heat then also shifts their frequencies, which is left out, and can change the value by a third or more.", "A separate calculation of its harmonic spectrum, by frozen waves, found no imaginary mode at its own wavevectors."]}, "run_times": {"this_property": ["Drawing of randomly displaced supercells: 2 s on 4 vCPUs (AMD EPYC).", "r²SCAN single point, 116 runs: from 10 s (36 atoms, 4 k-points) to 22 s (48 atoms, 2×2×2 k-mesh) on 4 vCPUs (AMD EPYC), summing to 34 min.", "r²SCAN single point, 30 runs (60 atoms): from 8 s (6 k-points) to 15 s (2×2×2 k-mesh) on 16 vCPUs (AMD EPYC), summing to 5.5 min.", "r²SCAN DFPT permittivity and Born charges with their ground state (12 atoms, 60 k-points, further k-points of its own for the field's response): 15 s on 16 vCPUs (AMD EPYC).", "phono3py and FourPhonon, phonon Boltzmann transport with three-phonon scattering and randomly sampled four-phonon processes, after a fit of force constants to given forces (12 atoms, 637 three-phonon q-points): 8.9 min on 16 vCPUs (AMD EPYC).", "Together these used 6.1 vCPU-hours."]}}